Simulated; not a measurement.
{"formula": "CaZn11Ge", "space_group": "C2/m", "property": "optical response and colour of a metal", "method": {"name": "r²SCAN", "program": "dft", "known_error": "In our tests on 21 metals, its reflectance near 633 nm missed the measured one by 4 percentage points in the median, but by 19 to 28 in copper, TiN and AuAl₂, and in an earlier test by 38 in VN."}, "notes": ["The spectrum is that of independent particles, without local fields or spin–orbit coupling. The free electrons' damping isn't calculated, but taken as 0.1 eV. The transitions between bands are smeared by 0.1 eV, and their lifetimes, which would smooth peaks and dips, are left out.", "A reflectance is a flat surface's at normal incidence, and the colour is that of its mirror reflection in daylight. They and ε are means over polarisations. The film is free-standing and has that mean ε, and the sunlight is AM1.5G. The sphere is far smaller than the wavelength, and a value for a range is a mean over photon energy.", "The lowest plasmon is taken as the first energy at which ε₁ rises through zero with an ε₂ under 2, or under 5 if that zero is sharp. The strongest peak of energy loss can lie far higher. Over 8 eV ε₁ often grazes zero, so the plasmon can be many eV wide, and another zero could have counted. Its energy hasn't been tested against measurement."], "values": {"unscreened_plasma_energy_of_free_electrons_eV": 5.71, "least_unscreened_plasma_energy_over_polarisations_eV": 5.04, "polarisation_of_plasmon_and_onset": "in the direction in which the crystal conducts best", "lowest_plasmon_eV": 12.34, "interband_onset_eV": null, "reflectance_percent": {"450 nm": 75, "550 nm": 76, "633 nm": 76, "650 nm": 76}, "permittivity_at_633_nm": {"ε1": -24, "ε2": 34}, "interband_ε2": {"0.5 eV": 105, "0.75 eV": 101, "1 eV": 84, "1.25 eV": 60, "1.5 eV": 47, "2 eV": 32, "3 eV": 14, "5 eV": 3.3}, "plasmonic_quality_−ε1/ε2_at_633_nm": 0.72, "colour_CIELAB": {"L*": 90, "a*": 0, "b*": 1, "C*": 1}, "sunlight_absorbed_by_an_opaque_piece_percent": 23, "daylight_through_a_10_nm_film_percent": 12, "width_of_hyperbolic_range_eV": 0.0, "absorption_of_a_small_sphere_in_water_um2_per_um3": {"400 to 700 nm": 7.9, "700 to 1350 nm": 2.2}, "mean_interband_ε2_from_800_to_2500_nm": 78}, "structure": {"cell": {"a": 5.287, "b": 12.499, "c": 6.754, "beta": 113.06}, "sites": [["Ca", "2a", 0, 0, 0], ["Zn", "2d", 0, 0.5, 0.5], ["Zn", "4e", 0.25, 0.25, 0], ["Zn", "8j", 0.1003, 0.3891, 0.2165], ["Zn", "8j", 0.205, 0.1809, 0.3546], ["Ge", "2c", 0, 0, 0.5]], "relaxed_in": "r²SCAN", "starting_structure": "a calculated one from the Alexandria database"}, "ground_state": {"method": "r²SCAN", "program": "dft", "energy_above_hull_meV_per_atom": 102, "magnetic_order": "none"}, "notes_on_the_results": {"notes": ["The free electrons' plasma energy is 5.71 eV (6.7 at 7° from a, 5.2 nearly perpendicular to the ab plane and 5.0 along b). The plasmon is given for light polarised in the direction in which the crystal conducts best. With the transitions between bands, the lowest plasmon lies at 12.34 eV, where that polarisation's ε₁ rises through zero and ε₂, with the free electrons' part, is 0.64.", "For light polarised in the direction in which the crystal conducts best, the ε₂ of the transitions between bands is already over 1 at 0.3 eV, the lowest energy that is looked at, so no onset is given. A clear window, in which it stays under 1 just above the plasmon, is looked for only where the plasmon lies under 5 eV.", "At 633 nm, depending on the polarisation, the reflectance runs from 72 to 80%, a contrast of 8 points.", "The absorption of a small sphere of it in water has no strong, clear peak between 0.5 and 5 eV, but rises to 86 μm² per μm³ by 5 eV. The sphere's plasmon needs ε₁ near −3.5 and a small ε₂."]}, "run_times": {"this_property": ["r²SCAN single point with independent-particle optics (13 atoms, 375 k-points, 147 bands, k·p interpolation between the k-points): 2.4 min on 16 vCPUs (Intel Xeon)."]}}